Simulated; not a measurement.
{"formula": "K2UPu2Se6", "space_group": "C2/m", "property": "magnetic ground state among collinear orders", "method": {"name": "r²SCAN+rVV10", "program": "dft", "known_error": "On compounds of Ce, Yb and the actinides in our tests, it told rightly whether a magnet has a net moment or is an antiferromagnet in 29 of 41, and gave moments to 30 of 43 that have no magnetic order."}, "notes": ["The moments are spins alone, and a site's is that within a sphere whose radius is about 0.4 of its atom's shortest bond.", "A label such as Se1 counts that element's sites, in the structure's order.", "The values with spin–orbit coupling rest on a further run, with no atom moved and the spins started along c. All the others leave it out. A small change in an actinide's spin doesn't show that the coupling matters little.", "A partly filled 5f shell has several states in r²SCAN, and a calculation can end in one that is up to 0.1 eV per atom above the lowest, with another gap and another ranking of the magnetic orders.", "The moments on uranium and plutonium are the spins alone, without the orbital moment, which opposes the spin and is usually as large or larger. The real moments on uranium and plutonium, and their order, may be quite different, or they may vanish. With five 5f electrons plutonium's real moment is about 1 μB at most, and with six it is zero, so a larger spin here doesn't mean a larger real moment.", "r²SCAN puts the filled 5f levels of uranium and plutonium too high and the empty ones too low, so the real gap may be much wider than r²SCAN's.", "The ground state's two gaps alone don't show whether spin–orbit coupling has inverted the bands."], "caution": "Some of these results are doubtful; see the notes after them.", "structure": {"cell": {"a": 7.361, "b": 12.685, "c": 7.985, "beta": 108.02}, "sites": [["K", "4g", 0, 0.1688, 0], ["U", "2c", 0, 0, 0.5], ["Pu", "4h", 0, 0.333, 0.5], ["Se", "4i", 0.2543, 0, 0.2966], ["Se", "8j", 0.2317, 0.1643, 0.7052]], "relaxed_in": "r²SCAN+rVV10", "starting_structure": "a calculated one from the Alexandria database"}, "values": {"magnetic_order": "ferromagnetic", "kind_of_order_is_decided_in_this_method": false, "net_moment_μB_per_formula_unit": 12.0, "magnetisation_T": 0.39, "site_moments_μB": {"U": 2.04, "Pu": 4.81, "Se1": -0.09, "Se2": -0.08}, "with_spin_orbit": {"sizes_of_spin_moments_μB": {"U": 1.89, "Pu": 4.62}, "net_spin_moment_μB_per_formula_unit": 11.58}, "without_it_on_the_same_k_points": {"sizes_of_spin_moments_μB": {"U": 2.04, "Pu": 4.81}, "net_spin_moment_μB_per_formula_unit": 12.0}}, "ground_state": {"method": "r²SCAN+rVV10", "program": "dft", "energy_above_hull_meV_per_atom": 18}, "notes_on_the_results": {"notes": ["By their coarse meshes of k-points, the list's energies can be several meV off.", "The magnetic order is undecided, since the states that were compared may fill their orbitals differently. The values are for the one that ends lowest.", "This is the lowest state, but for one that is told of below, found from 12 collinear starts. The list's distances and energies, per U or Pu atom, are from rougher runs with fewer k-points, on the structure relaxed from parallel spins. With the full k-points, and relaxed only where that promised a gain, the best other state lies 7.8 meV per U or Pu atom higher. The list leaves out further states, from −70 up.", "An earlier run with moments ended about 17 meV per atom below the ground state that is given, in a state of the electrons that the final runs didn't find again. So the crystal's energy is probably too high by about that, and the differences between its magnetic orders are in doubt."]}}